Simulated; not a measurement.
{"formula": "GdNiBi", "space_group": "F-43m", "property": "piezoelectric response", "method": {"name": "r²SCAN, from the Berry phases and stresses of strained cells, the Born charges and the vibrations at Γ, at 0 K, with those charges from Berry phases, and with the electronic permittivity in HSE06, in its magnetic order and averaged over that order's domains", "program": "dft", "known_error": "In our tests of r²SCAN on three crystals like wurtzite, d₃₃ was 2 to 20% from the measured one, and a soft crystal's coefficients, or those whose electrons' and atoms' parts largely cancel, can be much further off; none of those tests was on a magnet."}, "notes": ["Perturbation theory here doesn't take r²SCAN with spin, so the electronic permittivity, on which k² and g rest in part, is HSE06's. In our tests HSE06's electronic permittivity was 5% below the measured one in MnO, and 7 to 25% below PBEsol+U's in four oxides.", "The coefficients are the independent ones of one structural domain, in Voigt's notation, with x along a and y in the plane of a and b. e is for a held strain, and d for a free crystal. Both change sign in the inverted crystal.", "The values leave out spin–orbit coupling.", "The remaining notes are on the crystal's structure and ground state.", "Without spin–orbit coupling, the gap in r²SCAN of a compound of Pb, Bi or Po can be far wider than the real one, as it is in PbTe and Bi₂Te₃.", "r²SCAN can choose the wrong magnetic order, or give one to a crystal that really has none."], "caution": "Some of these results are doubtful; see the notes after them.", "values": {"largest_longitudinal_e_C_per_m2": 0.22, "largest_longitudinal_d_pC_per_N": 2.6, "largest_shear_d_pC_per_N": 4.6, "size_of_hydrostatic_d_pC_per_N": 0.0, "largest_longitudinal_g_mV_m_per_N": 14.2, "largest_thickness_coupling_k2_percent": 0.2, "largest_shear_thickness_coupling_k2_percent": 0.5, "largest_clamped_film_e31f_C_per_m2": 0.24, "largest_harvesting_figure_GPa": 0.32, "e_C_per_m2": {"e14": 0.19}, "d_pC_per_N": {"d14": 4.6}, "elastic_constants_GPa": {"C11": 180, "C12": 38.0, "C44": 41.8}}, "structure": {"cell": {"a": 6.491}, "sites": [["Gd", "4a", 0, 0, 0], ["Ni", "4c", 0.25, 0.25, 0.25], ["Bi", "4b", 0.5, 0.5, 0.5]], "relaxed_in": "r²SCAN", "starting_structure": "a calculated one from the Materials Project"}, "ground_state": {"method": "r²SCAN", "program": "dft", "energy_above_hull_meV_per_atom": 4, "magnetic_order": "antiferromagnetic"}, "notes_on_the_results": {"notes": ["The longitudinal e is largest in size along [111], at +0.22 C/m². Of that, −0.02 comes from the electrons with the atoms held, and +0.24 from the atoms' shifts, to which the vibration at 155 cm⁻¹ (78% Ni and 21% Gd, by kinetic energy) gives +0.21.", "A plate's most nearly longitudinal thickness vibration has a coupling k² of up to 0.2%, with the plate's normal along [111]. Along it, the static permittivity with the cell held is 20.9, and the stiffness against stretching is 141 GPa. A shear thickness vibration's k² is up to 0.5%, with the normal along [110]. Its motion is along (x, y, z) = (0.00, 0.00, 1.00), with an e of 0.19 C/m² in size and a stiffness at zero field of 41.8 GPa. The static permittivity along that normal is 20.9.", "In a film that its substrate holds in the plane, the transverse coefficient e₃₁,f, which is the charge on its faces for a stretch in the plane, is up to 0.24 C/m² in size, with the film's normal along (x, y, z) = (0.40, 0.40, 0.83). With that normal, e₃₁,f is −0.24 C/m² for a stretch along (x, y, z) = (0.71, −0.71, 0.00), against −0.06 for one across that. Of the −0.24, +0.03 comes from the electrons with the atoms held, and −0.27 from the atoms' shifts, to which the vibration at 155 cm⁻¹ (78% Ni and 21% Gd, by kinetic energy) gives −0.24. The harvesting figure e₃₁,f²/ε is up to 0.32 GPa, with the normal along (x, y, z) = (0.40, 0.40, 0.83), where the film's relative permittivity is 20.9.", "In size, the largest longitudinal d is 2.6 pC/N, along [111]. The largest voltage coefficient g of a plate with electrodes on its faces, which is d over the free crystal's permittivity, both along its normal, is 14.2 mV m/N, along [111]. The largest shear coefficient of any cut is 4.6 pC/N in size, with the field along [001], and the shear in the plane normal to the field. The crystal isn't polar, so an equal pressure on all sides gives no polarisation.", "A run warned that its k-mesh is coarse for the Berry phase, since the states at two neighbouring points overlap by only 0.72. So e and the figures that follow from it may be off, by an amount that we haven't tested.", "A comparison in PBEsol, with a U of 6.2 eV on Ni, on the crystal relaxed again, gave no result. In PBEsol+U the crystal has no gap, so it screens a steady field completely. That relaxation, and any run in PBEsol with phonons or Berry phases, count in this record's times, but not in its values."]}, "run_times": {"this_property": ["r²SCAN finite-difference Γ-point phonons with their ground state (6 atoms, 196 k-points, spin-polarised): 74 s on 16 vCPUs (Intel Xeon).", "r²SCAN single point with Berry-phase polarisation (6 atoms, 8×8×8 k-mesh, spin-polarised): 16 s on 4 vCPUs (AMD EPYC).", "r²SCAN single point with Berry-phase polarisation, 11 runs (6 atoms, spin-polarised): from 16 s to 58 s (both of those: 10×10×10 k-mesh) on 16 vCPUs (Intel Xeon), summing to 6.8 min.", "HSE06 single point (6 atoms, 64 k-points, spin-polarised): 18 s on 16 vCPUs (Intel Xeon).", "HSE06 DFPT permittivity and Born charges with their ground state (6 atoms, 64 k-points, 784-point non-uniform k-mesh for the field's response in a reduced basis, 3×3×3 k-mesh for the exact exchange in that response, spin-polarised): 40 min on 32 vCPUs (Intel Xeon).", "PBEsol+U single point, 2 runs (6 atoms, spin-polarised): 6 s (64 k-points) and 27 s (864 k-points) on 4 vCPUs (AMD EPYC).", "PBEsol+U relaxation (6 atoms, 256 k-points, spin-polarised, 5 steps): 18 s on 4 vCPUs (AMD EPYC).", "PBEsol+U single point with band energies, 2 runs (6 atoms, 864 k-points, spin-polarised): 24 s (bands at 181 k-points) and 35 s (bands at 523 k-points) on 16 vCPUs (AMD EPYC).", "PBEsol+U single point with band energies (6 atoms, 864 k-points, bands at 14 k-points, spin-polarised): 28 s on 4 vCPUs (AMD EPYC).", "Together these used 24 vCPU-hours."]}}